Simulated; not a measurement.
{"formula": "Cu6GeWS8", "space_group": "P6_3mc", "property": "elastic stiffness", "method": {"name": "r²SCAN, from the stresses under strains of about 1% with the atoms relaxed, at 0 K", "program": "dft", "known_error": "In our tests of r²SCAN on semiconductors and insulators without moments, the bulk modulus was typically 6% from the measured one (167 crystals), and the shear modulus 4%, mostly too high (57)."}, "notes": ["The constants are the independent ones, in Voigt's notation, with x along a and y in the plane of a and b.", "The first three moduli are a polycrystal's, as Hill's means of Reuss's and Voigt's bounds, and they give the sound speeds and the Debye temperature. The hydrostatic bulk modulus is a single crystal's, in the limit of zero pressure. The minimum conductivity is Cahill's estimate of what vibrations alone would carry in the same solid fully disordered, at high temperature, and isn't the crystal's.", "An elastically stable crystal can still have unstable vibrations.", "The values leave out spin–orbit coupling.", "The remaining notes are on the crystal's structure and ground state.", "r²SCAN puts Cu's and Ag's filled d levels too high, so such a compound's gap is typically 0.6 to 1.1 eV too narrow, and can close."], "structure": {"cell": {"a": 7.516, "c": 12.354}, "sites": [["Cu", "6c", 0.1615, 0.8385, 0], ["Cu", "6c", 0.4968, 0.5032, 0.2487], ["Ge", "2a", 0, 0, 0.2471], ["W", "2b", "1/3", "2/3", 0.8762], ["S", "2a", 0, 0, 0.429], ["S", "2b", "1/3", "2/3", 0.6938], ["S", "6c", 0.164, 0.836, 0.1851], ["S", "6c", 0.4969, 0.5031, 0.9363]], "relaxed_in": "r²SCAN", "starting_structure": "a measured one from the Crystallography Open Database"}, "values": {"bulk_modulus_GPa": 66.3, "shear_modulus_GPa": 28.6, "young_modulus_GPa": 75.0, "poisson_ratio": 0.31, "elastically_stable": true, "elastic_constants_GPa": {"C11": 104, "C12": 48.5, "C13": 42.5, "C33": 121, "C44": 25.5}, "density_g_per_cm3": 4.91, "hydrostatic_bulk_modulus_GPa": 66.2, "bulk_modulus_bounds_GPa": [66.2, 66.3], "shear_modulus_bounds_GPa": [28.3, 28.9], "universal_anisotropy_index": 0.11, "bulk_over_shear_modulus": 2.32, "young_moduli_along_x_y_z_GPa": [76.9, 76.9, 97.5], "linear_compressibilities_along_x_y_z_per_TPa": [5.27, 5.27, 4.56], "longitudinal_sound_speed_km_per_s": 4.61, "transverse_sound_speed_km_per_s": 2.41, "mean_sound_speed_km_per_s": 2.7, "debye_temperature_K": 302, "minimum_lattice_thermal_conductivity_W_per_m_K": 0.74}, "measured": ["Measured: density 4.892 g/cm³ (catamarcaite, hexagonal, calculated from X-ray cell)."], "ground_state": {"method": "r²SCAN", "program": "dft", "energy_above_hull_meV_per_atom": 0, "magnetic_order": "none"}, "run_times": {"this_property": ["r²SCAN relaxation in a fixed cell for the elastic constants, 5 runs (32 atoms, 48 k-points): from 29 s (3 steps) to 69 s (5 steps) on 16 vCPUs (AMD EPYC), summing to 4.7 min."]}}